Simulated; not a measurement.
{"formula": "LaCuGe3", "space_group": "P2/m", "property": "plasma frequency and Fermi velocity", "method": {"name": "r²SCAN", "program": "The DFT code and BoltzTraP2 26.3.1", "known_error": "In our tests on 28 metals, its plasma frequencies missed the measured ones by 13% in the median and were mostly too high, most of all in the magnets Fe and FeSn, at 1.7 and 2.6 times the measured."}, "notes": ["BoltzTraP2 interpolated the bands from 16776 irreducible k-points. The sums over the Fermi surface are at 300 K, without spin–orbit coupling. The plasma frequency is Drude's, unscreened. All electrons are taken to have one mean free path λ, which isn't calculated. Correlations that make electrons heavier are left out."], "values": {"plasma_frequency_eV": 2.92, "rms_fermi_velocity_1e5_m_per_s": 5.53, "resistivity_times_mean_free_path_1e-16_ohm_m2": 34.1, "lowest_plasma_frequency_eV": 1.97, "highest_plasma_frequency_eV": 3.39, "resistivity_times_mean_free_path_along_best_axis_1e-16_ohm_m2": 27.6, "resistivity_times_mean_free_path_along_worst_axis_1e-16_ohm_m2": 59.3}, "structure": {"cell": {"a": 4.306, "b": 4.286, "c": 11.119, "beta": 100.92}, "sites": [["La", "2m", 0.1628, 0, 0.3344], ["Cu", "2n", 0.3501, 0.5, 0.7821], ["Ge", "2m", 0.4896, 0, 0.1099], ["Ge", "2n", 0.0865, 0.5, 0.1113], ["Ge", "2n", 0.2818, 0.5, 0.5617]], "relaxed_in": "r²SCAN", "starting_structure": "a calculated one from the Alexandria database"}, "ground_state": {"method": "r²SCAN", "program": "dft", "energy_above_hull_meV_per_atom": 47, "magnetic_order": "none"}, "notes_on_the_results": {"notes": ["The plasma frequency is 3.39 eV along b, 3.20 normal to the bc plane and 1.97 along c, with a root mean square of 2.92. On their own k-mesh, these sums have 0.22 states per eV and atom at the Fermi level.", "The resistivity times λ is 27.6 × 10⁻¹⁶ Ω m² normal to the bc plane, 28.6 along b and 59.3 along c, with a harmonic mean of 34.1."]}, "run_times": {"this_property": ["r²SCAN single point with band energies, 25 runs (10 atoms, 240 k-points): from 13 s (bands at 109 k-points) to 48 s (bands at 1,525 k-points) on 16 vCPUs (AMD EPYC), summing to 14 min.", "BoltzTraP2, band interpolation and Boltzmann transport, 4 runs (10 atoms, 5 bands): from 3 s (109 irreducible k-points) to 21 s (2,170 irreducible k-points) on 4 vCPUs (AMD EPYC), summing to 32 s.", "BoltzTraP2, band interpolation and Boltzmann transport, 2 runs (10 atoms, 5 bands): 1.7 min (5,981 irreducible k-points) and 14 min (16,776 irreducible k-points) on 32 vCPUs (AMD EPYC).", "Together these used 12 vCPU-hours."]}}